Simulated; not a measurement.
{"formula": "SrLaGaO4", "space_group": "Cmcm", "property": "spin–orbit splittings at the band edges", "method": {"name": "r²SCAN with spin–orbit coupling", "program": "dft", "known_error": "In our tests on 11 semiconductors with no atom heavier than tellurium, r²SCAN's split-off energies were typically 5% under the measured ones (in Carrier and Wei, arXiv:cond-mat/0403409), while its gaps are usually too narrow, and its spin splittings have had only one test against measurement (Sakano et al., arXiv:1205.3005)."}, "notes": ["The bands, and so the gap, were made self-consistent with spin–orbit coupling, with no atom moved.", "The crystal has an inversion, which with time reversal keeps every level twofold, so no band's spins are split.", "Coordinates of k are in the reciprocal axes of the conventional cell.", "The remaining notes are on the crystal's structure and ground state.", "The gap in r²SCAN is typically 20 to 30% too narrow, by our tests."], "caution": "The crystal's structure or ground state is in some doubt; see the notes after the results.", "values": {"r²SCAN_gap_without_the_coupling_eV": 3.82, "r²SCAN_gap_with_the_coupling_eV": 3.82, "valence_top_at": "near k = (0.23, 0.02, 0.17)", "conduction_bottom_at": "zone-boundary point k = (0, 1, 0)", "valence_spin_splitting_meV": 0, "valence_spin_splitting_coefficient_α_eV_Å": 0, "conduction_spin_splitting_meV": 0, "conduction_spin_splitting_coefficient_α_eV_Å": 0}, "structure": {"cell": {"a": 5.436, "b": 12.63, "c": 5.438}, "sites": [["Sr", "4c", 0, 0.1059, 0.25], ["La", "4c", 0, 0.3897, 0.25], ["Ga", "4c", 0, 0.7553, 0.25], ["O", "4c", 0, 0.5774, 0.25], ["O", "4c", 0, 0.9127, 0.25], ["O", "8d", 0.25, 0.25, 0]], "relaxed_in": "r²SCAN", "starting_structure": "a calculated one from the Alexandria database"}, "ground_state": {"method": "r²SCAN", "program": "dft", "energy_above_hull_meV_per_atom": 7, "magnetic_order": "none"}, "notes_on_the_results": {"notes": ["Without the coupling, neither edge is a threefold level that lies clear of the other bands, so no split-off energy is given.", "The remaining notes are on the crystal's structure and ground state.", "The crystal lies 7 meV per atom above another structure of this formula, one from the Materials Project in space group I4mm."]}, "run_times": {"this_property": ["r²SCAN+SOC single point with band energies (14 atoms, 75 k-points, with a search for the band edges over many further k-points): 13 s on 16 vCPUs (AMD EPYC)."]}}